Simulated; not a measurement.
{"formula": "RbNi4As3", "space_group": "P4/mmm", "property": "electric field gradients and quadrupole couplings", "method": {"name": "r²SCAN", "program": "our DFT code", "known_error": "In our tests on 74 crystals, 83 quadrupole couplings of various elements lay typically 10% from the measured ones, and within 25% four times in five, though small ones can be far off."}, "notes": ["The gradients are for atoms at rest. Vzz is the tensor's principal value of largest size. A coupling is the size of eQVzz/h, for the isotope's tabulated quadrupole moment Q (Stone, IAEA, INDC(NDS)-0833, 2021). A site's number counts its element's sites in the structure's order.", "The gradient at Ni is less sure than the known error says. In our repeats of gradients over 0.3 × 10²¹ V/m² that passed our other checks, our DFT code's and VASP's sizes differed by over a quarter at 17 of 48 sites of Ni and 12 of 44 of Ir, against 4% of all others."], "caution": "Some of these results are doubtful; see the notes after them.", "structure": {"cell": {"a": 3.771, "c": 10.156}, "sites": [["Rb", "1a", 0, 0, 0], ["Ni", "4i", 0, 0.5, 0.3611], ["As", "1b", 0, 0, 0.5], ["As", "2h", 0.5, 0.5, 0.2269]], "relaxed_in": "r²SCAN", "starting_structure": "a calculated one from the Alexandria database"}, "values": {"sites": {"Rb": {"Vzz_1e21_V_per_m2": -4.12, "asymmetry": 0.0, "isotope": "87Rb", "quadrupole_coupling_size_MHz": 13.3, "highest_NQR_line_MHz": 6.66}, "Ni": {"Vzz_1e21_V_per_m2": -1.64, "asymmetry": 0.04, "isotope": "61Ni", "quadrupole_coupling_size_MHz": 6.42, "highest_NQR_line_MHz": 3.21}, "As1": {"Vzz_1e21_V_per_m2": 3.52, "asymmetry": 0.0, "Vzz_axis": "along c", "isotope": "75As", "quadrupole_coupling_size_MHz": 26.5, "highest_NQR_line_MHz": 13.2}, "As2": {"Vzz_1e21_V_per_m2": -11.6, "asymmetry": 0.0, "Vzz_axis": "along c", "isotope": "75As", "quadrupole_coupling_size_MHz": 87.1, "highest_NQR_line_MHz": 43.6}}}, "ground_state": {"method": "r²SCAN", "program": "our DFT code", "energy_above_hull_meV_per_atom": 32, "magnetic_order": "none"}, "notes_on_the_results": {"notes": ["By Löwdin's projections, As1's p orbital along the axis of Vzz holds 1.25 electrons, and the two across it 1.31 each on average; As2's p orbital along the axis of Vzz holds 1.47 electrons, and the two across it 1.26 each on average. These counts move charge from anions to cations, so they compare only between sites with like neighbours, and to about 0.03 electron. In our tests such counts followed large changes of a gradient, but not always those of about 10%.", "At Rb and Ni, a coarser mesh of k-points may change the gradient by up to a quarter, or by 0.04 × 10²¹ V/m² where it is small."]}, "run_times": {"this_property": ["Our DFT code, r²SCAN single point with electric field gradients (8 atoms, 2,700 k-points): 17 s on 16 vCPUs (Intel Xeon).", "Our DFT code, r²SCAN single point with electric field gradients (8 atoms, 1,296 k-points): 50 s on 4 vCPUs (Intel Xeon).", "Our DFT code, r²SCAN single point (8 atoms, 588 k-points): 29 s on 4 vCPUs (Intel Xeon).", "Together these used 9.8 vCPU-minutes."]}}